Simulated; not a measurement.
{"formula": "MoGe", "space_group": "P2_13", "property": "relaxed structure and formation energy", "method": {"name": "r²SCAN", "program": "dft", "known_error": "On alloys and other crystals with few anions or none in our tests, it missed measured formation enthalpies by 0.05 eV per atom and volumes by 1.5% on average. Its competing phases and elements may have used one too. Put on one zero, their energies agreed within 0.13 meV per atom in nine of ten, but about one magnetic run in fifty ended in another state."}, "notes": ["A learned potential took the relaxation's first steps, and DFT finished it. No distortion of lower symmetry was looked for, except any that an order of spins or orbitals brings, so the crystal may be unstable against one.", "The hull is built from a list of measured and predicted phases of these elements, in the same method. Most of those were relaxed by a learned potential and then loosely by DFT, which in a few left the potential's cell as it was.", "In our tests the cohesive energies of 22 transition metals missed by 0.4 eV per atom on average, and a compound carries its elements' errors in proportion.", "The states at the Fermi level are averaged over about 0.1 eV.", "The formation energy is relative to bcc Mo and diamond Ge.", "Our list of phases has no other structure of this formula, so none was compared."], "values": {"formation_energy_eV_per_atom": -0.075, "energy_above_hull_meV_per_atom": 73, "cohesive_energy_eV_per_atom": 4.83, "band_gap_eV": 0.0, "states_at_fermi_level_per_eV_per_atom": 0.67, "unenhanced_sommerfeld_coefficient_mJ_per_K2_per_mol_of_atoms": 1.58, "density_g_per_cm3": 9.12, "volume_Å3_per_atom": 15.35, "magnetic_order": "none", "dimensions_of_bonding": 3, "is_polar": false, "nearest_neighbours_Å": {"Mo–Ge": 2.49}, "neighbours": {"Mo": "7 Ge (1 at 2.49, 3 at 2.62 and 3 at 2.78 Å) and 6 Mo at 3.05 Å", "Ge": "7 Mo (1 at 2.49, 3 at 2.62 and 3 at 2.78 Å)"}, "shortest_distances_of_other_pairs_Å": {"Ge–Ge": 3.07}, "lowest_mixture_of_other_formulas": [{"formula": "MoGe2", "space_group": "Pnma", "share_of_atoms": 0.6, "formation_energy_eV_per_atom": -0.144, "structure_is_from": "the Materials Project"}, {"formula": "Mo3Ge", "space_group": "Pm-3n", "share_of_atoms": 0.4, "formation_energy_eV_per_atom": -0.155, "structure_is_from": "the Materials Project"}], "energy_above_that_mixture_meV_per_atom": 73}, "structure": {"cell": {"a": 4.971}, "sites": [["Mo", "4a", 0.1138, 0.1138, 0.1138], ["Ge", "4a", 0.4028, 0.4028, 0.4028]], "relaxed_in": "r²SCAN", "before_relaxation": {"source": "a calculated one from the Alexandria database", "space_group": "P2_13", "cell": {"a": 5.001}, "sites": [["Mo", "4a", 0.1133, 0.1133, 0.1133], ["Ge", "4a", 0.4029, 0.4029, 0.4029]]}}, "notes_on_the_results": {"notes": ["The relaxed crystal is itself among the listed phases, one from Alexandria.", "No lower state came from starting with parallel or opposed spins."]}, "run_times": {"relaxation_and_ground_state": ["The learned potential PET-MAD, first guess at the structure, which DFT may not use (8 atoms): 12 s on 4 vCPUs (AMD EPYC).", "r²SCAN single point, 12 runs: from 5 s (8 atoms, 250 k-points, light settings) to 53 s (16 atoms, 128 k-points, spin-polarised, light settings) on 4 vCPUs, summing to 3.6 min.", "r²SCAN relaxation (8 atoms, 432 k-points, 5 steps): 15 s on 4 vCPUs (Intel Xeon 6975P-C).", "r²SCAN single point with band energies (8 atoms, 432 k-points, bands at 139 k-points): 17 s on 4 vCPUs (Intel Xeon 6975P-C).", "Together these used 18 vCPU-minutes."]}}